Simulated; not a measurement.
{"formula": "La2InRhO6", "space_group": "P2_1/c", "property": "dielectric response", "method": {"name": "r²SCAN perturbation theory, at 0 K", "program": "dft", "known_error": "In our tests against measurements, in r²SCAN, electronic permittivities over 5, in transition metals' compounds, were typically 16% too high (12 crystals), and static ones under 20 in those compounds were 13% off (10, mostly measured at room temperature)."}, "notes": ["The indices and the reflectance, at normal incidence, hold well below the gap and above the vibrations, and the polarisability is by Clausius and Mossotti's relation. A single permittivity is a mean over directions, and the single index and the reflectance follow from the mean electronic permittivity. The principal indices are listed lowest first, and the birefringence is their spread.", "Tensors have x along a and y in the plane of a and b, and a Born tensor is that of the atom at its site's listed position, with a row for each direction of the field. An element's sites are numbered in the structure's order.", "The listed frequencies are harmonic, at Γ and transverse, with each degenerate set given once. Stability away from Γ wasn't calculated.", "The remaining notes are on the crystal's structure and ground state.", "The gap of an oxide of Zn, Cd, In or tetravalent Sn in r²SCAN is often half the real one."], "caution": "Some of these results are doubtful; see the notes after them.", "structure": {"cell": {"a": 5.643, "b": 5.835, "c": 9.778, "beta": 124.56}, "sites": [["La", "4e", 0.2655, 0.0552, 0.7503], ["In", "2a", 0, 0, 0], ["Rh", "2d", 0.5, 0, 0.5], ["O", "4e", 0.1543, 0.0326, 0.2562], ["O", "4e", 0.257, 0.698, 0.0524], ["O", "4e", 0.3612, 0.2071, 0.0543]], "relaxed_in": "r²SCAN", "starting_structure": "a calculated one from the Alexandria database"}, "values": {"static_permittivity": 19.8, "electronic_permittivity": 5.6, "ionic_permittivity": 14.2, "refractive_index": 2.37, "principal_refractive_indices": [2.346, 2.37, 2.383], "birefringence": 0.037, "reflectance_below_the_gap": 0.165, "electronic_polarisability_Å3_per_formula_unit": 19.2, "static_permittivity_tensor": [[20.2, 0, 0.5], [0, 19.1, 0], [0.5, 0, 20.1]], "electronic_permittivity_tensor": [[5.6, 0, -0.04], [0, 5.68, 0], [-0.04, 0, 5.52]], "born_charges_e": [{"site": "La", "mean": 4.32, "tensor": [[4.46, -0.32, -0.2], [-0.26, 4.37, 0.09], [0.06, 0.3, 4.11]]}, {"site": "In", "mean": 3.77, "tensor": [[3.72, -0.26, 0.35], [0.14, 3.83, 0.09], [-0.2, 0.17, 3.74]]}, {"site": "Rh", "mean": 2.09, "tensor": [[2.1, -0.18, -0.18], [0.02, 2.1, 0], [0.2, 0, 2.08]]}, {"site": "O1", "mean": -2.43, "tensor": [[-2.42, -0.34, -0.29], [-0.35, -1.9, 0.17], [-0.42, 0.09, -2.96]]}, {"site": "O2", "mean": -2.41, "tensor": [[-2.71, 0.44, 0.16], [0.5, -2.48, 0], [0.19, 0.09, -2.04]]}, {"site": "O3", "mean": -2.41, "tensor": [[-2.24, -0.48, 0.24], [-0.37, -2.96, 0.46], [0.17, 0.37, -2.02]]}], "infrared_active_frequencies_cm-1": [74, 103, 110, 134, 134, 138, 144, 146, 165, 210, 219, 220, 227, 229, 240, 248, 268, 272, 278, 324, 335, 368, 390, 392, 401, 442, 454, 511, 514, 534, 538, 541, 549], "permittivity_that_each_adds": [0.05, 0.2, 0.0, 0.6, 2.35, 1.11, 1.64, 0.4, 0.58, 0.29, 1.1, 0.83, 0.21, 0.55, 0.23, 0.02, 0.07, 0.02, 0.09, 0.89, 0.03, 0.01, 0.02, 0.67, 0.87, 0.03, 0.09, 0.02, 0.47, 0.4, 0.01, 0.28, 0.07], "other_optical_frequencies_cm-1": [94, 98, 126, 132, 136, 154, 187, 200, 229, 243, 259, 309, 342, 356, 378, 380, 387, 460, 543, 545, 547, 600, 628, 634], "highest_polar_longitudinal_frequency_cm-1": 627}, "ground_state": {"method": "r²SCAN", "program": "dft", "energy_above_hull_meV_per_atom": 13, "magnetic_order": "none"}, "notes_on_the_results": {"notes": ["The k-mesh may be coarse for the vibrations. It wasn't refined further, since a small error in their forces would change the static permittivity by under 4%.", "Of the 14.2 that the ions add to the mean permittivity, 2.35 comes from the vibration at 134 cm⁻¹ (kinetic energy 36% La, 29% Rh and 29% O) and 1.64 from that at 144 cm⁻¹ (45% La, 22% Rh, 19% In and 13% O). The lowest vibration that adds 0.1 or more is at 103 cm⁻¹ (61% La and 34% In), and adds 0.20. The polar vibrations' mean frequency, weighted by what each adds and taken over inverse squares, is 177 cm⁻¹.", "The lowest optical vibration's kinetic energy is 75% La, and the highest one's 100% O.", "The structure's symmetry forbids piezoelectricity."]}, "run_times": {"this_property": ["r²SCAN DFPT Γ-point phonons, permittivity and Born charges with their ground state (20 atoms, 60 k-points, further k-points of its own for the field's response): 2.2 min on 16 vCPUs (Intel Xeon)."]}}